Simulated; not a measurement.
{"series": "SiF4* → SiF3* + F* on Mo(110)", "what_changes": "the layer that covers the face", "about": "These values are gathered from the members' own records, and the series may have further members that aren't given here. A pair of members is compared in the methods that have both. The methods disagree on it if two put it in opposite orders, each by more than any stated margin, and it's otherwise too close to tell if one is within that margin. Signs are counted likewise. A percentage is null where the mean size is within the margin. Agreement between methods doesn't show that they're right.", "quantities": [{"quantity": "the top above the free molecule, in eV", "methods_and_checks": ["Plane-wave PAW DFT. rev-vdW-DF2 made the structures and vibrations, from starts that learned potentials proposed, and r²SCAN+rVV10, optB88-vdW and RPBE are single points on those structures. optB88-vdW is close kin to rev-vdW-DF2, so their agreement shows little. RPBE has no dispersion, so it binds large fragments too weakly, to the slab and to each other. A star marks what is adsorbed. Energies are electronic, with no zero-point energy unless they say so. PET-MAD ran with D3 dispersion. A covered cell keeps its whole layer, and no barrier to getting through that is counted. Against 15 barriers of small molecules on Ru, Rh, Ir and NiAl, derived from measurements (three are those of functionals that match molecular beams, one of them RPBE), the mean absolute error was 0.41 eV (46% of the mean size) in rev-vdW-DF2, 0.50 (55%) in r²SCAN+rVV10, 0.35 (39%) in optB88-vdW and 0.16 (18%) in RPBE. On average rev-vdW-DF2 put the 7 from the gas 0.56 eV (77%) too low, the 5 splittings on the surface 0.29 eV (31%) too low and the 3 recombinations 0.28 eV (22%) too high. In rev-vdW-DF2, 29 differences between them of over 0.2 eV (0.87 on average) were 58% off, and 86% had the right sign. So rev-vdW-DF2 missed our pass mark (0.2 eV and 25%, with differences under 50% off and 85% right in sign). RPBE met it. Trends between faces are barely tested. No measured case had a halogen, a precursor or a large ligand, or was on Mo or a silicide. That check is of clean faces. Among spectators only two values were checked, water's binding among O on Ru and CO's barrier to burning among O on Rh (with 0.44 of a layer, against the measured 0.5), and the mean absolute error was 0.18 eV (20% of the mean size) in rev-vdW-DF2, 0.33 (37%) in r²SCAN+rVV10, 0.18 (21%) in optB88-vdW and 0.27 (30%) in RPBE. These are too few for a pass."], "members": [{"member": "none", "note": "The saddle's mode hardly changes the reacting Si–F distance, so it's mainly another motion, such as a turn, a slide or an approach to the slab.", "rev-vdW-DF2": -0.06, "r²SCAN+rVV10": -0.24, "optB88-vdW": -0.11, "RPBE": 0.62}, {"member": "Si*, 16 in the cell, or 14.3 a nm²", "rev-vdW-DF2": 0.67, "r²SCAN+rVV10": 0.73, "optB88-vdW": 0.61, "RPBE": 1.35}], "agreement": {"margin": 0.05, "all methods but RPBE": {"on_each_member's_sign": {"agree": 2, "disagree": 0}, "on_each_pair's_order": {"agree": 1, "disagree": 0}}, "all methods": {"on_each_member's_sign": {"agree": 1, "disagree": 1}, "on_each_pair's_order": {"agree": 1, "disagree": 0}}, "r²SCAN+rVV10 against rev-vdW-DF2": {"on_each_member's_sign": {"agree": 2, "disagree": 0}, "on_each_pair's_order": {"agree": 1, "disagree": 0}, "mean_difference": -0.06, "mean_absolute_difference_as_percent_of_the_mean_size": 32.9, "mean_absolute_difference_in_changes_between_members_as_percent_of_their_mean_size": 32.9}, "optB88-vdW against rev-vdW-DF2": {"on_each_member's_sign": {"agree": 2, "disagree": 0}, "on_each_pair's_order": {"agree": 1, "disagree": 0}, "mean_difference": -0.055, "mean_absolute_difference_as_percent_of_the_mean_size": 15.1, "mean_absolute_difference_in_changes_between_members_as_percent_of_their_mean_size": 1.4}, "RPBE against rev-vdW-DF2": {"on_each_member's_sign": {"agree": 1, "disagree": 1}, "on_each_pair's_order": {"agree": 1, "disagree": 0}, "mean_difference": 0.68, "mean_absolute_difference_as_percent_of_the_mean_size": 186.3, "mean_absolute_difference_in_changes_between_members_as_percent_of_their_mean_size": 0.0}}}]}